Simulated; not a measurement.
{"material": "amorphous Ho₀.₅Sr₀.₅O₁.₀₇N₀.₁₂ on GaN", "family": "amorphous insulators on GaN and silicon carbide", "design": {"channel": "GaN", "host": "Sr", "guest": "Ho", "share": 0.5, "nitrogen": 0.1}, "what": "band alignment of amorphous Ho₀.₅Sr₀.₅O₁.₀₇N₀.₁₂ on GaN(0001)", "method": "The line-up is the mean of 10 stacks in r²SCAN, and the insulator's edges are the median of 6 vibrating cells in dielectric-dependent PBE0. All were quenched with the learned potential PET-MAD. The channel's edges are HSE06's, with spin–orbit coupling. The code is our DFT code, but for the channel's lattice and spin–orbit shift and the permittivity, which are VASP's. The interfaces are abrupt, with no interlayer. A stack has a gap if r²SCAN gives it over 0.3 eV at its one k-point. The others are averaged in, and the barriers are unsound if they are the majority. The optical permittivity is from r²SCAN in VASP.", "check_against_measurements": {"summary": "Barriers for holes were compared with 18 photoemission values from three groups, mostly of simple oxides on GaN. A change of insulator within one group's values was 0.63 eV off, against 1.03 eV for predicting no change, but among the metal oxides alone it was hardly better than predicting no change. Barriers for electrons failed the same check (1.6 eV off, no better than no change), and oxynitrides, the interface's own dipole and the other properties are unchecked.", "properties": {"barrier for holes": {"bar": "missed, with an error in a change of 0.63 eV, where 0.5 was allowed and predicting no change gives 1.03", "least_change_taken_as_resolved": "0.65 eV"}}, "failed": {"barrier for electrons": "an error in a change of 1.63 eV, against a bar of 0.50 and 1.60 for predicting no change"}}, "known_limit": "Against 12 measured cases on GaN and SiC, ten of this method's conduction edges were within about 0.8 eV, as often high as low. MgO's was about 3 eV too low, and that of an oxide of Al and Ti 1.5 eV too high. So a change in the barrier for electrons between insulators was no better than predicting none. Where our DFT code holds a lanthanide's 4f shell in the core, it uses pslibrary's PAW files with an added f projector. That projector was set by agreement with VASP, so a repeat in VASP isn't wholly independent.", "caveats": ["The learned potential treated Ho as Y. DFT has Ho with its 4f shell in the core, so the edges leave out any 4f levels.", "By our own rule, a cell is partly crystallised if its cations' strongest Bragg peak is over half a perfect crystal's. Glassy ones have 0.15 to 0.4 of it, and some lie between.", "The hybrid's gaps of these glasses can miss those of real films by about 2 eV either way. Silica's is 9.9 eV against a measured 8.9 (Afanas'ev and Stesmans, 2000), and MgO's barriers on GaN are 2.3 eV for holes and 0.1 for electrons, against a measured 1.2 and 2.8 (Supardan and colleagues, 2019)."], "percent_of_stacks_with_a_gap": 80.0, "channel_gap_ev": 3.154, "values": {"electron_barrier_ev": 1.148, "hole_barrier_ev": -0.625, "insulator_gap_ev": 3.677, "density_g_cm3": 6.211, "optical_permittivity": 3.694}, "standard_errors_of_sampling": {"electron_barrier_ev": 0.139, "hole_barrier_ev": 0.135, "insulator_gap_ev": 0.101, "density_g_cm3": 0.1, "optical_permittivity": 0.052}, "partly_crystallised_but_counted_with_the_rest": {"stacks": "2 of 10", "cells_of_the_glass": "1 of 6"}, "definitions": "The barrier for holes is the channel's valence edge less the insulator's, and that for electrons is the insulator's conduction edge less the channel's. By our own rule, the glass's valence edge passes over one filled level for every 20 anions, which in oxides usually puts it 0.2 to 0.7 eV under the highest, and with nitrogen can put it further. Its conduction edge passes over up to as many empty levels that are spread over fewer than ten atoms.", "run_times": ["r²SCAN and HSE06 on the channel's crystal in our DFT code (4 atoms): 11 s on 16 vCPUs (Intel Xeon).", "melt, quench and vibrations of the glass with PET-MAD, 6 runs (101 atoms): 872 to 2,084 s each on 4 vCPUs (AMD EPYC, Intel Xeon).", "r²SCAN relaxation of the glass in our DFT code, 6 runs (101 atoms): 338 to 835 s each on 16 vCPUs (AMD EPYC, Intel Xeon).", "levels of the glass in our DFT code, once with HSE06 and twice with dielectric-dependent PBE0, 6 runs (101 atoms): 311 to 2,455 s each on 16 vCPUs (AMD EPYC, Intel Xeon).", "melt and quench of the insulator on the channel with PET-MAD, 10 runs (282 atoms): 1,030 to 6,044 s each on 16 vCPUs (AMD EPYC, Intel Xeon).", "r²SCAN relaxation of the stack in our DFT code, 10 runs (372 atoms): 423 to 3,792 s each on 16 vCPUs (AMD EPYC, Intel Xeon)."]}